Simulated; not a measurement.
{"formula": "Zr5CuAl2", "space_group": "Pbam", "property": "Bader charges", "method": {"name": "r²SCAN, with Bader's analysis of the density", "program": "our DFT code", "known_error": "In our tests on over 100 crystals, our DFT code's and VASP's mean charges of an element differed by 0.01 e in the median, and by about 0.3 e at most, in perchlorates, where our DFT code's match a calculation with all the electrons."}, "notes": ["Sites are numbered by element in the order of the structure's list, and are given only where an element's atoms differ by 0.05 e or more.", "A Bader charge is not an oxidation state: in a salt it's usually smaller, and in an alloy it also counts how the atoms share the space.", "Our own script averages the atoms' charges, and gives any maximum of the density on a bond between two like atoms of a non-metal or metalloid to those atoms.", "Electrons between the atoms, as in an electride, count as an atom's unless the density has a maximum there."], "values": {"mean_charges_e": {"Zr": 0.74, "Cu": -1.2, "Al": -1.24}, "charges_of_unlike_sites_e": {"Zr1": 0.86, "Zr2": 0.58, "Zr3": 0.83}, "mean_basin_volumes_Å3": {"Zr": 18.6, "Cu": 19.8, "Al": 23.2}}, "structure": {"cell": {"a": 5.906, "b": 11.73, "c": 4.59}, "sites": [["Zr", "2a", 0, 0, 0], ["Zr", "4g", 0.0972, 0.2687, 0], ["Zr", "4h", 0.1782, 0.6136, 0.5], ["Cu", "2c", 0, 0.5, 0], ["Al", "4h", 0.165, 0.8647, 0.5]], "relaxed_in": "r²SCAN", "starting_structure": "a calculated one from the Alexandria database"}, "ground_state": {"method": "r²SCAN", "program": "our DFT code", "energy_above_hull_meV_per_atom": 83, "magnetic_order": "none"}, "run_times": {"this_property": ["Our DFT code, r²SCAN single point with Bader charges (16 atoms, 288 k-points): 18 s on 16 vCPUs (AMD EPYC)."]}}